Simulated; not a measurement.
{"formula": "Pt3Bi2", "space_group": "Ibam", "property": "electric field gradients and quadrupole couplings", "method": {"name": "r²SCAN", "program": "dft", "known_error": "These runs use's own PAW data, which differ from the ground state's."}, "notes": ["Spin–orbit coupling is left out, which can move the gradients at and beside Pt and Bi. In our tests it moved some heavy elements' by next to nothing, and Bi's in Bi₂Se₃ by over half."], "caution": "Some of these results are doubtful; see the notes after them.", "values": {"sites": {"Pt1": {"Vzz_1e21_V_per_m2": -20.8, "asymmetry": 0.51}, "Pt2": {"Vzz_1e21_V_per_m2": 11.1, "asymmetry": 0.97}, "Bi": {"Vzz_1e21_V_per_m2": 22.6, "asymmetry": 0.31, "Vzz_axis": "along c", "isotope": "209Bi", "quadrupole_coupling_size_MHz": 230, "highest_NQR_line_MHz": 38.1}}}, "structure": {"cell": {"a": 6.578, "b": 11.566, "c": 5.474}, "sites": [["Pt", "4a", 0, 0, 0.25], ["Pt", "8j", 0.1383, 0.4004, 0], ["Bi", "8j", 0.2414, 0.1583, 0]], "relaxed_in": "r²SCAN", "starting_structure": "a calculated one from the Alexandria database"}, "ground_state": {"method": "r²SCAN", "program": "dft", "energy_above_hull_meV_per_atom": 85, "magnetic_order": "none"}, "notes_on_the_results": {"notes": ["The gradients are for atoms at rest. Vzz is the tensor's principal value of largest size. A coupling is the size of eQVzz/h, for the isotope's tabulated quadrupole moment Q (Stone, IAEA, INDC(NDS)-0833, 2021, and for Bi arXiv:2503.19488). A site's number counts its element's sites in the structure's order.", "By Löwdin's projections in the DFT code, Bi's p orbital along the axis of Vzz holds 0.97 electrons, and the two across it 1.06 each on average. These counts move charge from anions to cations, so they compare only between sites with like neighbours, and to about 0.03 electron. In our tests an imbalance of under 0.2 electron followed the gradient poorly.", "The gradient at Pt1 and Pt2 is what is left of large parts that cancel.", "At Pt1 and Pt2, a coarser mesh of k-points may change the gradient by up to a quarter, or by 0.04 × 10²¹ V/m² where it is small.", "We haven't compared a gradient at Pt1 and Pt2 with measurement, so the known error doesn't cover it.", "Where the asymmetry is near 1, Vzz's sign and axis say little."]}, "run_times": {"this_property": ["r²SCAN single point with electric field gradients (10 atoms, 1,920 k-points): 36 s on 16 vCPUs (Intel Xeon).", "r²SCAN single point with electric field gradients on a coarser k-mesh as a check (10 atoms, 960 k-points): 2.4 min on 4 vCPUs (Intel Xeon).", "r²SCAN single point (10 atoms, 480 k-points): 45 s on 4 vCPUs (Intel Xeon).", "Together these used 22 vCPU-minutes."]}}